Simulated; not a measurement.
{"formula": "BeCdSi2As4", "space_group": "I-4", "property": "Seebeck coefficient against doping and temperature", "of": {"carriers": "electrons"}, "method": {"name": "Boltzmann equation at a constant relaxation time, on HSE06's bands with spin–orbit coupling, as our own script fitted them to its levels and r²SCAN's", "program": "The DFT code and BoltzTraP2 26.3.1", "known_error": "In our only tests with gaps over 1 eV in r²SCAN, on three oxides and TiCoSb, whose gaps reach 2.2 eV, it fell short of all 14 measured coefficients, typically by a third."}, "notes": ["BoltzTraP2 interpolated the bands from 437 k-points that symmetry leaves distinct, and misses further points near the edges by about 1 meV.", "Each mass is that of one parabolic band with as many electrons and the same conductivity or Seebeck coefficient.", "The values without an axis are for grains of all orientations side by side.", "While one sign of carrier conducts, the coefficient depends on how the relaxation time changes with energy, and not on its length. The second set of values has scattering in proportion to the density of states, which in doped crystals missed measurements by more, nearly always falling short, and sometimes had the wrong sign.", "Doping only moves the Fermi level in the static crystal's bands, which is crude at 10²¹ per cm³. Phonon drag and polarons are left out, and whether the crystal can be so doped or so heated isn't calculated.", "The remaining notes are on the crystal's structure and ground state.", "The gap in r²SCAN is typically 20 to 30% too narrow, by our tests."], "caution": "Some of these results are doubtful; see the notes after them.", "structure": {"cell": {"a": 5.594, "c": 10.926}, "sites": [["Be", "2a", 0, 0, 0], ["Cd", "2c", 0, 0.5, 0.25], ["Si", "2b", 0, 0, 0.5], ["Si", "2d", 0, 0.5, 0.75], ["As", "8g", 0.2263, 0.262, 0.8851]], "relaxed_in": "r²SCAN", "starting_structure": "a calculated one from the Open Quantum Materials Database"}, "values": {"net_doping_per_cm3": [1e+18, 1e+19, 1e+20, 1e+21], "seebeck_coefficient_microvolt_per_K": {"300 K": [-526, -330, -150, -50], "600 K": [-626, -428, -238, -98], "900 K": [-690, -492, -299, -136]}, "seebeck_coefficient_with_scattering_by_density_of_states_microvolt_per_K": {"300 K": [-455, -263, -108, -16], "600 K": [-561, -364, -178, -37], "900 K": [-618, -420, -227, -67]}, "seebeck_coefficient_by_axis_microvolt_per_K": {"a": {"300 K": [-528, -332, -152, -55], "600 K": [-630, -433, -243, -106], "900 K": [-699, -501, -308, -146]}, "c": {"300 K": [-522, -326, -148, -41], "600 K": [-616, -418, -227, -78], "900 K": [-671, -473, -279, -110]}}, "conductivity_over_relaxation_time_1e18_per_ohm_m_s": {"300 K": [0.078, 0.77, 7.2, 58], "600 K": [0.068, 0.68, 6.6, 56], "900 K": [0.062, 0.61, 6.0, 53]}, "conductivity_over_relaxation_time_by_axis_1e18_per_ohm_m_s": {"a": {"300 K": [0.075, 0.75, 7.0, 61], "600 K": [0.067, 0.67, 6.6, 60], "900 K": [0.063, 0.63, 6.2, 58]}, "c": {"300 K": [0.083, 0.82, 7.5, 54], "600 K": [0.069, 0.69, 6.6, 50], "900 K": [0.059, 0.58, 5.7, 44]}}, "undoped_seebeck_coefficient_microvolt_per_K": {"900 K": -173}, "undoped_seebeck_coefficient_with_scattering_by_density_of_states_microvolt_per_K": {"900 K": 271}, "undoped_seebeck_coefficient_by_axis_microvolt_per_K": {"a": {"900 K": -170}, "c": {"900 K": -181}}, "undoped_conductivity_over_relaxation_time_1e18_per_ohm_m_s": {"900 K": 0.00026}, "undoped_conductivity_over_relaxation_time_by_axis_1e18_per_ohm_m_s": {"a": {"900 K": 0.00026}, "c": {"900 K": 0.00024}}, "undoped_carriers_of_each_sign_per_cm3": {"900 K": 2400000000000000.0}, "fermi_level_above_the_conduction_band_bottom_eV": {"300 K": [-0.09, -0.03, 0.05, 0.24], "600 K": [-0.24, -0.12, 0.01, 0.22], "900 K": [-0.42, -0.24, -0.05, 0.19]}, "conductivity_mass_in_electron_masses": {"300 K": [0.36, 0.37, 0.39, 0.48], "600 K": [0.41, 0.42, 0.43, 0.5], "900 K": [0.46, 0.46, 0.47, 0.53]}, "seebeck_mass_in_electron_masses": {"300 K": [1.3, 1.3, 1.3, 1.7], "600 K": [1.4, 1.4, 1.4, 1.8], "900 K": [1.5, 1.5, 1.6, 1.8]}, "highest_power_factor_over_relaxation_time_1e10_W_per_m_K2_s": {"300 K": 16, "600 K": 54, "900 K": 99}, "doping_at_that_power_factor_per_cm3": {"300 K": 1e+20, "600 K": 1e+21, "900 K": 1e+21}, "seebeck_coefficient_at_that_power_factor_microvolt_per_K": {"300 K": -143, "600 K": -98, "900 K": -136}, "with_a_coefficient_of_at_least_100_microvolt_per_K": {"highest_power_factor_over_relaxation_time_1e10_W_per_m_K2_s": {"600 K": 54}, "doping_at_that_power_factor_per_cm3": {"600 K": 9e+20}, "seebeck_coefficient_at_that_power_factor_microvolt_per_K": {"600 K": -101}}, "gap_of_these_bands_eV": 1.7}, "ground_state": {"method": "r²SCAN", "program": "dft", "energy_above_hull_meV_per_atom": 44, "magnetic_order": "none"}, "notes_on_the_results": {"notes": ["The bands are r²SCAN's, corrected by a fit to HSE06's own levels at 43 k-points. Near the edges the fit misses a point that is left out of it by about 4 meV, on average.", "The bands have a gap of 1.70 eV, against a gap of 1.34 eV in r²SCAN with spin–orbit coupling.", "Within 0.3 eV of their bottom, the conduction bands have minima at a point near k = (0.14, 0, 1) (4 valleys), at the zone-boundary point k = (0.5, 0.5, 0) (2 valleys), at a point near k = (0, 0, 0.14) (2 valleys, 0.02 eV higher), at the zone-boundary point k = (0, 0, 1) (one valley, 0.16 eV higher) and further off at other points. Here k is in the reciprocal axes of the conventional cell. Valleys with a barrier of under 15 meV between them count as one.", "The undoped values hang on the gap, and the coefficient above all on the assumption that electrons and holes have the same relaxation time. At 900 K the two sets disagree even in its sign, so the bands alone don't settle it. At 900 K they hold only for a perfect crystal, since a real one's defects can outnumber so few carriers. At 900 K the coefficient can be tens of μV/K off, since the sums count no state over 18 kT from the Fermi level. At 300 and 600 K the gap is too wide for the sums to give them.", "The highest power factor is sought among the dopings of 10¹⁷ to 10²¹ per cm³ that give the coefficient the carriers' own sign, and leave the Fermi level within 0.5 eV of the gap. At 600 and 900 K it is still rising at one of those limits. At 600 K its coefficient is under 100 μV/K in size, so the carriers' own conduction of heat would leave a poor thermoelectric."]}, "run_times": {"this_property": ["r²SCAN+SOC single point with band energies, 5 runs (8 atoms, 4×4×4 k-mesh): from 13 s (bands at 39 k-points) to 27 s (bands at 130 k-points) on 16 vCPUs (AMD EPYC), summing to 1.8 min.", "r²SCAN+SOC single point with band energies, 2 runs (8 atoms, 4×4×4 k-mesh): 16 s (bands at 6 k-points) and 16 s (bands at 10 k-points) on 4 vCPUs (AMD EPYC).", "Gaussian-process model of a hybrid's correction to the bands, 3 runs: 2 to 3 s each on 4 vCPUs (AMD EPYC), summing to 8 s.", "HSE06+SOC single point with band energies, 2 runs (8 atoms, 3×3×3 k-mesh, light settings): 93 s (bands at 16 k-points) and 1.9 min (bands at 21 k-points) on 16 vCPUs (AMD EPYC).", "BoltzTraP2, band interpolation and Boltzmann transport (8 atoms, 16 bands, 437 irreducible k-points): 8 s on 4 vCPUs (AMD EPYC).", "BoltzTraP2, band interpolation and search for valleys (8 atoms, 16 bands, 437 irreducible k-points): 5 s on 4 vCPUs (AMD EPYC).", "Together these used 89 vCPU-minutes."]}}